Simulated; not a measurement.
{"formula": "ErMoO4F", "space_group": "P2_1/c", "property": "electric field gradients and quadrupole couplings", "method": {"name": "r²SCAN", "program": "our DFT code", "known_error": "In our tests on 74 crystals, 83 quadrupole couplings of various elements lay typically 10% from the measured ones, and within 25% four times in five, though small ones can be far off."}, "notes": ["The gradients are for atoms at rest. Vzz is the tensor's principal value of largest size. A coupling is the size of eQVzz/h, for the isotope's tabulated quadrupole moment Q (Stone, IAEA, INDC(NDS)-0833, 2021). A site's number counts its element's sites in the structure's order.", "Any hyperfine field from the 4f moments of Er is left out.", "The remaining notes are on the crystal's structure and ground state.", "Er is calculated as trivalent, with its 4f electrons held in the core, so their moment and levels are left out. Its PAW file is pslibrary's, regenerated with an added f projector that was set by agreement with VASP.", "The gap in r²SCAN is usually too narrow, but the 4f levels that are left out, above all Pr's and Tb's, can really lie inside a wide gap, and make the real one narrower still."], "caution": "Some of these results are doubtful; see the notes after them.", "structure": {"cell": {"a": 5.161, "b": 12.183, "c": 6.587, "beta": 113.22}, "sites": [["Er", "4e", 0.1388, 0.0506, 0.3006], ["Mo", "4e", 0.4221, 0.1437, 0.871], ["O", "4e", 0.1905, 0.0651, 0.9625], ["O", "4e", 0.2602, 0.6536, 0.4039], ["O", "4e", 0.3081, 0.2219, 0.2945], ["O", "4e", 0.4976, 0.069, 0.6628], ["F", "4e", 0.0427, 0.5984, 0.9623]], "relaxed_in": "r²SCAN", "starting_structure": "a calculated one from the Materials Project"}, "values": {"sites": {"Er": {"Vzz_1e21_V_per_m2": null}, "Mo": {"Vzz_1e21_V_per_m2": 5.76, "asymmetry": 0.76, "isotope": "95Mo", "quadrupole_coupling_size_MHz": 3.07, "highest_NQR_line_MHz": 0.844}, "O1": {"Vzz_1e21_V_per_m2": 3.46, "asymmetry": 0.55, "Vzz_axis": "towards a neighbouring Mo", "isotope": "17O", "quadrupole_coupling_size_MHz": 2.14, "highest_NQR_line_MHz": 0.61}, "O2": {"Vzz_1e21_V_per_m2": -2.26, "asymmetry": 0.44, "Vzz_axis": "at 73° to its shortest bond (to Mo)", "isotope": "17O", "quadrupole_coupling_size_MHz": 1.4, "highest_NQR_line_MHz": 0.406}, "O3": {"Vzz_1e21_V_per_m2": 2.72, "asymmetry": 0.98, "isotope": "17O", "quadrupole_coupling_size_MHz": 1.68, "highest_NQR_line_MHz": 0.447}, "O4": {"Vzz_1e21_V_per_m2": 3.52, "asymmetry": 0.04, "Vzz_axis": "towards a neighbouring Mo", "isotope": "17O", "quadrupole_coupling_size_MHz": 2.18, "highest_NQR_line_MHz": 0.653}, "F": {"Vzz_1e21_V_per_m2": -2.87, "asymmetry": 0.71}}}, "ground_state": {"method": "r²SCAN", "program": "our DFT code", "energy_above_hull_meV_per_atom": 0, "magnetic_order_without_4f_moments": "none"}, "notes_on_the_results": {"notes": ["In 10²¹ V/m², Vzz comes out as +9.31 (asymmetry 0.43) at Er. That isn't given as a value, since the 4f electrons are frozen as a round shell, which leaves out their own gradient.", "By Löwdin's projections, O1's p orbital along the axis of Vzz holds 1.55 electrons, and the two across it 1.67 each on average; O3's p orbital along the axis of Vzz holds 1.52 electrons, and the two across it 1.63 each on average; O4's p orbital along the axis of Vzz holds 1.54 electrons, and the two across it 1.67 each on average. These counts move charge from anions to cations, so they compare only between sites with like neighbours, and to about 0.03 electron. In our tests an imbalance of under 0.2 electron followed the gradient poorly.", "Where the asymmetry is near 1, Vzz's sign and axis say little."]}, "run_times": {"this_property": ["Our DFT code, r²SCAN single point with electric field gradients (28 atoms, 108 k-points): 27 s on 16 vCPUs (AMD EPYC).", "Our DFT code, r²SCAN single point (28 atoms, 108 k-points): 30 s on 16 vCPUs (AMD EPYC).", "Together these used 15 vCPU-minutes."]}}